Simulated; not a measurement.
{"formula": "C13H10ClNO", "space_group": "P-1", "property": "band gap", "method": {"name": "HSE06, without phonons or spin–orbit coupling, but for the values that name the coupling", "program": "dft", "known_error": ""}, "notes": ["HSE06's band edges were sought on its k-mesh, at points where the ground state's bands lie at or near their edges, and where its own levels pointed to a narrower gap. So a place that symmetry doesn't fix is usually taken from those bands, and is only rough.", "Coordinates of k are in the reciprocal axes of the conventional cell."], "values": {"band_gap_eV": 4.0, "gap_type": "indirect, but nearly direct", "valence_top_at": "Γ", "conduction_bottom_at": "near k = (−0.43, 0.1, 0.09)", "least_direct_gap_eV": 4.02, "least_direct_gap_at": "Γ", "band_gap_with_spin_orbit_eV": 4.0}, "structure": {"cell": {"a": 5.384, "b": 7.337, "c": 13.601, "alpha": 106.96, "beta": 100.92, "gamma": 90.04}, "sites": [["C", "2i", 0.016, 0.2269, 0.1478], ["C", "2i", 0.078, 0.6775, 0.6785], ["C", "2i", 0.1426, 0.6894, 0.784], ["C", "2i", 0.1484, 0.2516, 0.3604], ["C", "2i", 0.2068, 0.1756, 0.6618], ["C", "2i", 0.2095, 0.1722, 0.7634], ["C", "2i", 0.2413, 0.157, 0.187], ["C", "2i", 0.3098, 0.1692, 0.2926], ["C", "2i", 0.3732, 0.6643, 0.1803], ["C", "2i", 0.377, 0.6641, 0.2825], ["C", "2i", 0.4137, 0.257, 0.638], ["C", "2i", 0.4189, 0.2534, 0.8413], ["C", "2i", 0.4253, 0.2592, 0.5298], ["H", "2i", 0.0362, 0.7848, 0.9349], ["H", "2i", 0.0408, 0.2772, 0.5002], ["H", "2i", 0.0428, 0.1108, 0.6014], ["H", "2i", 0.0523, 0.106, 0.782], ["H", "2i", 0.2052, 0.618, 0.626], ["H", "2i", 0.2118, 0.6012, 0.1183], ["H", "2i", 0.2176, 0.6004, 0.3012], ["H", "2i", 0.3184, 0.633, 0.8125], ["H", "2i", 0.3658, 0.0898, 0.1347], ["H", "2i", 0.4836, 0.1124, 0.3219], ["O", "2i", 0.3709, 0.737, 0.4985], ["N", "2i", 0.1956, 0.2578, 0.4665], ["Cl", "2i", 0.419, 0.249, 0.9682]], "relaxed_in": "r²SCAN+rVV10", "starting_structure": "a measured one from the Crystallography Open Database"}, "ground_state": {"method": "r²SCAN+rVV10", "program": "dft", "energy_above_hull_meV_per_atom": 224, "band_gap_eV": 3.26, "magnetic_order": "none"}, "notes_on_the_results": {"notes": ["Spin–orbit coupling doesn't change the gap in r²SCAN on this structure, and so is taken not to change HSE06's.", "The remaining notes are on the crystal's structure and ground state.", "Its volume ends 8% smaller than in the measured structure from which it began. The calculation leaves out thermal and zero-point expansion."]}, "run_times": {"this_property": ["HSE06 single point with band energies (52 atoms, 12 k-points, bands at 5 k-points): 31 s on 16 vCPUs (AMD EPYC).", "r²SCAN single point, 2 runs (52 atoms): 8 s (24 k-points) and 20 s (96 k-points) on 16 vCPUs (AMD EPYC).", "r²SCAN single point with band energies, 3 runs (52 atoms, 24 k-points): from 10 s (bands at 22 k-points) to 25 s (bands at 109 k-points) on 16 vCPUs (AMD EPYC), summing to 46 s.", "r²SCAN+SOC single point with band energies (52 atoms, 24 k-points, with a search for the band edges over many further k-points): 30 s on 16 vCPUs (AMD EPYC).", "Together these used 36 vCPU-minutes.", "Of these, the runs added for a study of the band edges with spin–orbit coupling (methods run: r²SCAN, r²SCAN+SOC) used 28 vCPU-minutes.", "A calculation may also rest on runs that weren't added for it."]}}